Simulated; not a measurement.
{"formula": "K2Ga2Sb2O7", "space_group": "P-3m1", "property": "spin–orbit splittings at the band edges", "method": {"name": "r²SCAN with spin–orbit coupling", "program": "dft", "known_error": "In our tests on 11 semiconductors with no atom heavier than tellurium, r²SCAN's split-off energies were typically 5% under the measured ones (in Carrier and Wei, arXiv:cond-mat/0403409), while its gaps are usually too narrow, and its spin splittings have had only one test against measurement (Sakano et al., arXiv:1205.3005)."}, "notes": ["The bands, and so the gap, were made self-consistent with spin–orbit coupling, with no atom moved.", "The crystal has an inversion, which with time reversal keeps every level twofold, so no band's spins are split.", "The remaining notes are on the crystal's structure and ground state.", "The gap in r²SCAN is typically 20 to 30% too narrow, by our tests."], "values": {"r²SCAN_gap_without_the_coupling_eV": 3.71, "r²SCAN_gap_with_the_coupling_eV": 3.71, "valence_top_at": "Γ", "conduction_bottom_at": "K", "valence_spin_splitting_meV": 0, "valence_spin_splitting_coefficient_α_eV_Å": 0, "conduction_spin_splitting_meV": 0, "conduction_spin_splitting_coefficient_α_eV_Å": 0}, "structure": {"cell": {"a": 5.744, "c": 8.241}, "sites": [["K", "2d", "1/3", "2/3", 0.4097], ["Ga", "2c", 0, 0, 0.2169], ["Sb", "2d", "1/3", "2/3", 0.8365], ["O", "1a", 0, 0, 0], ["O", "6i", 0.1725, 0.8275, 0.7011]], "relaxed_in": "r²SCAN", "starting_structure": "a calculated one, made by putting other elements into a structure from the Materials Project or the Crystallography Open Database and relaxing it with the learned potential PET-OMat"}, "ground_state": {"method": "r²SCAN", "program": "dft", "energy_above_hull_meV_per_atom": 0, "magnetic_order": "none"}, "notes_on_the_results": {"notes": ["Without the coupling, neither edge is a threefold level that lies clear of the other bands, so no split-off energy is given."]}, "run_times": {"this_property": ["r²SCAN+SOC single point with band energies (13 atoms, 48 k-points, with a search for the band edges over many further k-points): 8 s on 16 vCPUs (AMD EPYC)."]}}